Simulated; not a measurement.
{"formula": "InAl3As4", "space_group": "P-43m", "property": "point defect", "of": {"defect": "interstitial H"}, "method": {"name": "HSE06 supercell at one k-point, with the atoms relaxed from where r²SCAN left them after a search in PBEsol, and corrected for its size, with r²SCAN's changes of energy in a larger supercell of 96 atoms", "program": "VASP 6.6.1, with our DFT code for the band gap and the permittivities, and pydefect 0.10.1 for the correction", "known_error": "Hydrogen's levels were 0.09 eV from measured ones on average in eight semiconductors; those tests had no larger supercell and no relaxation in the hybrid."}, "notes": ["Only its likeliest places were calculated, so a lower one may have been missed. Only the nearest neighbours are listed, so longer bonds may be left out.", "The remaining notes are on the crystal's structure and ground state.", "The gap in r²SCAN is typically 20 to 30% too narrow, by our tests."], "values": {"host_band_gap_eV": 2.18, "stable_charges": [1, -1], "transition_levels": [{"charges": "+1/-1", "above_valence_band_eV": 1.04, "below_conduction_band_eV": 1.13}]}, "structure": {"cell": {"a": 5.78}, "sites": [["In", "1a", 0, 0, 0], ["Al", "3c", 0, 0.5, 0.5], ["As", "4e", 0.2606, 0.2606, 0.2606]], "relaxed_in": "r²SCAN", "starting_structure": "an ordered model of a disordered alloy, made by putting other elements into a structure from the Materials Project or the Crystallography Open Database and relaxing it with the learned potential PET-OMat"}, "ground_state": {"method": "r²SCAN", "program": "our DFT code", "energy_above_hull_meV_per_atom": 11, "magnetic_order": "none"}, "notes_on_the_results": {"notes": ["Charges from +1 to −1 were calculated, in a supercell of 48 atoms whose images lie 10.0 Å apart. There, at one mean-value k-point, away from Γ, VASP relaxed 13 defect structures with PBEsol, and then, with r²SCAN, the best at each charge that the defect held. A relaxation stops, often at its first step in the second functional, once it is predicted to gain under 4 meV more in the first or 8 meV in the second, and that gain is counted. One that runs out of steps may have up to 50 meV left. The size correction (after Kumagai and Oba) uses a static permittivity of 11.2.", "VASP then relaxed the perfect cell and four of the defect's structures in HSE06, on the same lattice. The perfect cell's atoms hardly moved. The valence-band top is the perfect cell's highest level, moved by r²SCAN's step from its k-point to the true top, and the gap of 2.2 eV is HSE06's by our DFT code.", "With r²SCAN, VASP also relaxed the states that are stable or nearly so in a larger supercell, of 96 atoms whose images lie 14.2 Å apart, and corrected them likewise. That changed their energies by 0.00 eV at +1, −0.02 eV at 0 and −0.04 eV at −1. HSE06 wasn't run in that cell, and its energies at those charges are given the same changes.", "As the Fermi level rises through the gap, the defect's charge goes from +1 to −1. (+1/−1) lies 1.04 eV above the valence-band top and 1.13 eV below the conduction-band bottom. It takes more than one electron at once (negative U), and there the charge 0 lies 0.60 eV higher.", "Counting from the valence-band top, the study from r²SCAN's energies, in the same gap, has (+1/−1) at 0.97 eV.", "At a charge of +1, it has 1 As at 1.53 Å. At a charge of −1, it has 2 Al at 1.84 to 1.87 Å.", "The defect's own relaxation in HSE06 gained 0.02 eV at +1, 0.02 eV at 0 and 0.01 eV at −1.", "From H₂ gas at 1000 K and 1 bar, whatever else that would form, H⁺ costs 1.07 eV with the Fermi level at the valence-band top."]}, "run_times": {"this_property": ["Our DFT code, r²SCAN single point (8 atoms, 54 k-points): 5 s on 4 vCPUs (AMD EPYC).", "Our DFT code, HSE06 single point (8 atoms, 54 k-points): 14 s on 16 vCPUs (AMD EPYC).", "Our DFT code, r²SCAN single point with band energies (8 atoms, 5×5×5 k-mesh, bands at 4 k-points): 5 s on 4 vCPUs (AMD EPYC).", "Our DFT code, r²SCAN DFPT Γ-point phonons, permittivity and Born charges with their ground state (8 atoms, 5×5×5 k-mesh, further k-points of its own for the field's response): 29 s on 16 vCPUs (AMD EPYC).", "pydefect, finite-size charge corrections, 23 runs: 1 to 4 s each on 4 vCPUs (AMD EPYC), summing to 54 s.", "Its runs, timed or not, include those on the perfect crystal, and the semilocal search for the defect's structures."]}}